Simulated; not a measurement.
{"formula": "ZnS", "space_group": "P6_3mc", "property": "large polarons", "method": {"name": "r²SCAN, by Fröhlich's model and Feynman's solution of it, from the band masses, the Born charges and the vibrations at Γ", "program": "dft", "known_error": "In our tests on six simple semiconductors and halides, the electrons' coupling lay within 20% of the value that follows from measurements in five (listed by Devreese, arXiv:cond-mat/0004497) and was half of it in CuCl (whose measured phonon we took from memory), and holes, edges of d or f bands and compounds of Pb, Bi or Po weren't tested."}, "notes": ["Masses are in electron masses, at the polar phonons' energy from each band edge, and α is the Fröhlich coupling. The model leaves out short-range forces, which can trap a carrier whatever its α.", "The remaining notes are on the crystal's structure and ground state.", "The gap in r²SCAN is typically 20 to 30% too narrow, by our tests."], "values": {"electron_frohlich_coupling": 0.534, "electron_polaron_binding_meV": 23, "electron_polaron_mass_m_e": 0.22, "hole_frohlich_coupling": 1.11, "hole_polaron_binding_meV": 48, "hole_polaron_mass_m_e": 1.2, "mean_longitudinal_polar_phonon_meV": 42}, "structure": {"cell": {"a": 3.806, "c": 6.245}, "sites": [["Zn", "2b", "1/3", "2/3", 0], ["S", "2b", "1/3", "2/3", 0.3743]], "relaxed_in": "r²SCAN", "starting_structure": "a measured one from the Crystallography Open Database"}, "ground_state": {"method": "r²SCAN", "program": "dft", "energy_above_hull_meV_per_atom": 0, "magnetic_order": "none"}, "notes_on_the_results": {"notes": ["ε∞ is 5.38 and ε₀ is 8.40, and 1/ε∞ − 1/ε₀, as a mean over directions, is 0.0668. The longitudinal polar modes that screen most lie at about 42 meV.", "Electrons, at Γ: the conductivity mass is 0.20, and α uses ⟨√m⟩² = 0.20. Summed over the polar modes, α is 0.53, and with a mean phonon of 42 meV the length √(ħ/2mω) is 21.2 Å. The polaron is bound by 22.8 meV, and its mass is 0.22.", "Holes, at Γ: the conductivity mass is 0.99, and α uses ⟨√m⟩² = 0.85, over 2 bands. Summed over the polar modes, α is 1.11, and with a mean phonon of 42 meV the length √(ħ/2mω) is 10.3 Å. The polaron is bound by 47.6 meV, and its mass is 1.2. With the band's anisotropy, the coupling is taken to add to the polaron's mass as α = 1.27 would in a round band. By direction and band, the masses run from about 0.20 to 1.6 or more, so one mass stands for them only roughly."]}, "run_times": {"this_property": ["r²SCAN DFPT Γ-point phonons, permittivity and Born charges with their ground state (4 atoms, 245 k-points, 384-point k-mesh for the field's response in a reduced basis): 3.4 min on 4 vCPUs (Intel Xeon).", "r²SCAN single point with band energies (4 atoms, 144 k-points, bands at 42 k-points): 3 s on 4 vCPUs (AMD EPYC).", "Together these used 14 vCPU-minutes."]}}